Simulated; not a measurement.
{"formula": "Ba4MgSi2N6", "space_group": "Fddd", "property": "Seebeck coefficient against doping and temperature", "of": {"carriers": "electrons"}, "method": {"name": "Boltzmann equation at a constant relaxation time, on HSE06's bands with spin–orbit coupling, as our own script fitted them to its levels and r²SCAN's", "program": "The DFT code and BoltzTraP2 26.3.1", "known_error": "In our only tests with gaps over 1 eV in r²SCAN, on three oxides and TiCoSb, whose gaps reach 2.2 eV, it fell short of all 14 measured coefficients, typically by a third. Our checks add no k-points between the lines that a note describes, so a value can occasionally be off by several times what they show, above all where many bands cross near an edge, as in a supercell."}, "notes": ["Each mass is that of one parabolic band with as many electrons and the same conductivity or Seebeck coefficient.", "The values without an axis are for grains of all orientations side by side.", "While one sign of carrier conducts, the coefficient depends on how the relaxation time changes with energy, and not on its length. The second set of values has scattering in proportion to the density of states, which in doped crystals missed measurements by more, nearly always falling short, and sometimes had the wrong sign.", "The highest power factor is sought among the dopings of 10¹⁷ to 10²¹ per cm³ that give the coefficient the carriers' own sign, and leave the Fermi level within 0.5 eV of the gap.", "Doping only moves the Fermi level in the static crystal's bands, which is crude at 10²¹ per cm³. Phonon drag and polarons are left out, and whether the crystal can be so doped or so heated isn't calculated.", "The remaining notes are on the crystal's structure and ground state.", "The gap in r²SCAN is typically 20 to 30% too narrow, by our tests."], "values": {"net_doping_per_cm3": [1e+18, 1e+19, 1e+20, 1e+21], "seebeck_coefficient_microvolt_per_K": {"300 K": [-540, -344, -158, -36], "600 K": [-625, -428, -234, -73], "900 K": [-674, -476, -280, -103]}, "seebeck_coefficient_with_scattering_by_density_of_states_microvolt_per_K": {"300 K": [-499, -302, -122, -3], "600 K": [-578, -380, -188, -25], "900 K": [-622, -424, -228, -52]}, "seebeck_coefficient_by_axis_microvolt_per_K": {"a": {"300 K": [-537, -340, -155, -33], "600 K": [-621, -423, -230, -71], "900 K": [-670, -472, -276, -101]}, "b": {"300 K": [-559, -361, -174, -51], "600 K": [-648, -450, -256, -90], "900 K": [-696, -498, -301, -118]}, "c": {"300 K": [-537, -340, -155, -31], "600 K": [-619, -422, -228, -62], "900 K": [-666, -467, -271, -95]}}, "conductivity_over_relaxation_time_1e18_per_ohm_m_s": {"300 K": [0.035, 0.34, 3.4, 28], "600 K": [0.032, 0.32, 3.2, 25], "900 K": [0.029, 0.29, 2.8, 23]}, "conductivity_over_relaxation_time_by_axis_1e18_per_ohm_m_s": {"a": {"300 K": [0.051, 0.51, 5.0, 37], "600 K": [0.046, 0.46, 4.5, 35], "900 K": [0.041, 0.41, 4.0, 31]}, "b": {"300 K": [0.016, 0.16, 1.7, 19], "600 K": [0.018, 0.18, 1.8, 18], "900 K": [0.018, 0.18, 1.8, 17]}, "c": {"300 K": [0.036, 0.36, 3.5, 27], "600 K": [0.033, 0.33, 3.2, 24], "900 K": [0.028, 0.28, 2.8, 21]}}, "fermi_level_above_the_conduction_band_bottom_eV": {"300 K": [-0.1, -0.04, 0.04, 0.23], "600 K": [-0.25, -0.13, 0.0, 0.22], "900 K": [-0.43, -0.25, -0.06, 0.19]}, "conductivity_mass_in_electron_masses": {"300 K": [0.82, 0.82, 0.83, 1.0], "600 K": [0.87, 0.87, 0.89, 1.1], "900 K": [0.97, 0.98, 1.0, 1.2]}, "seebeck_mass_in_electron_masses": {"300 K": [1.4, 1.4, 1.4, 1.2], "600 K": [1.4, 1.4, 1.4, 1.3], "900 K": [1.3, 1.3, 1.3, 1.2]}, "highest_power_factor_over_relaxation_time_1e10_W_per_m_K2_s": {"300 K": 8.6, "600 K": 20, "900 K": 30}, "doping_at_that_power_factor_per_cm3": {"300 K": 1e+20, "600 K": 3e+20, "900 K": 4e+20}, "seebeck_coefficient_at_that_power_factor_microvolt_per_K": {"300 K": -142, "600 K": -156, "900 K": -169}, "gap_of_these_bands_eV": 2.56}, "structure": {"origin_choice": 2, "cell": {"a": 7.89, "b": 11.363, "c": 20.414}, "sites": [["Ba", "16g", 0.125, 0.125, 0.2938], ["Ba", "16g", 0.125, 0.125, 0.4749], ["Mg", "8a", 0.125, 0.125, 0.125], ["Si", "16e", 0.4671, 0.125, 0.125], ["N", "16f", 0.125, 0.5099, 0.125], ["N", "32h", 0.0855, 0.3705, 0.4431]], "relaxed_in": "r²SCAN", "starting_structure": "a calculated one from the Materials Project"}, "ground_state": {"method": "r²SCAN", "program": "dft", "energy_above_hull_meV_per_atom": 0, "magnetic_order": "none"}, "notes_on_the_results": {"notes": ["The bands are r²SCAN's, corrected by a fit to HSE06's own levels at 36 k-points. Near the edges the fit misses a point that is left out of it by about 3 meV, on average.", "The bands have a gap of 2.56 eV, against a gap of 1.94 eV in r²SCAN with spin–orbit coupling.", "Within 0.3 eV of their bottom, the conduction bands have minima at a point near k = (0.78, 0.02, 0.02) (2 valleys) and at Γ (one valley, 0.27 eV higher). Here k is in the reciprocal axes of the conventional cell. Valleys with a barrier of under 15 meV between them count as one. Where two bands cross, the interpolation can make the crossing look like a valley.", "The sums count the calculated bands' states within 1.2 eV of the band edges, with BoltzTraP2's limit on the Fermi function's argument (fd._FD_XMAX) set to 60. For the second set, our script finds the mean squared velocity at each energy in bins of 0.005 meV, on up to eight randomly shifted k-meshes.", "BoltzTraP2 interpolated the bands from 965 k-points that symmetry leaves distinct, and misses further points near the edges by about 1 meV. The crystal's lattice planes lie up to 10.2 Å apart, so each k-point near a band edge was put on a line of 16 across the zone, at right angles to those planes. As a check, the sums were repeated with lines of half as many, and with a Fourier series that is smoother from one line to the next, each time with other random shifts. That changes the given tables of Seebeck coefficients and conductivities by 5% or less, with a coefficient's size taken as at least 86 μV/K and at most 500."]}, "run_times": {"this_property": ["r²SCAN+SOC single point with band energies, 17 runs (26 atoms, 24 k-points): from 23 s (bands at 6 k-points) to 6.2 min (bands at 81 k-points) on 16 vCPUs, summing to 37 min.", "Gaussian-process model of a hybrid's correction to the bands, 3 runs: 2 s each on 4 vCPUs (AMD EPYC), summing to 6 s.", "HSE06+SOC single point with band energies, 5 runs (26 atoms, 15 k-points, bands at 6 k-points, light settings): 2.2 to 3.8 min each on 32 vCPUs (AMD EPYC), summing to 13 min.", "BoltzTraP2, band interpolation and Boltzmann transport, 3 runs (26 atoms, 20 bands): from 18 s to 36 s (both of those: 965 irreducible k-points) on 4 vCPUs (AMD EPYC), summing to 81 s.", "BoltzTraP2, band interpolation and search for valleys (26 atoms, 20 bands, 240 irreducible k-points): 5 s on 4 vCPUs (AMD EPYC).", "Together these used 17 vCPU-hours."]}}